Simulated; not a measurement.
{"formula": "YNi5Zn7", "space_group": "Imm2", "property": "orbital make-up of the electronic states", "method": {"name": "r²SCAN, with Löwdin's projections of the states", "program": "our DFT code", "known_error": "In our tests on 61 crystals, our DFT code and VASP agreed within 0.05 eV on a centre and 1 point on a share nine times in ten, but another choice of orbitals often changes a share by 10 to 60% of itself, and typically moves a centre by 0.1 eV, or by 0.3 for an early metal's d and 0.7 for a metal's p."}, "notes": ["Our DFT code projects the states on free atoms' orbitals, made orthogonal by Löwdin's method, and our own script averages over energy, so counts and shares are approximate.", "A shell's centre is the mean energy of the middle 80% of its filled states, over all its element's atoms, and its marks are the means around their 10% and 90% points. Its count includes its share of the bonds, so a formally empty shell has one too.", "In our tests against measurement (in arXiv:1505.05245 and arXiv:2007.11150), r²SCAN put the d states of Zn and Cd 1.6 to 3.2 eV too high.", "Energies are from the Fermi level, and states are counted down to −12 eV, or −17 for Y 4d and Zn 3d. A shell may have gaps between its marks, so its centre is a mean and needn't be a level. Weight in a distant band can pull a mark far out, and the centre too.", "Densities of states are of both spins, and are converged to about 5%, except beside narrow peaks and in dips. Those at the Fermi level are averaged over about 0.1 eV, so beside a steep edge they take in its tail.", "The d shell of Y is wide enough to take in part of the neighbours' states, so its weight in the filled states and at the Fermi level can be too high."], "caution": "Some of these results are doubtful; see the notes after them.", "structure": {"cell": {"a": 4.949, "b": 8.431, "c": 8.367}, "sites": [["Y", "2a", 0, 0, 0], ["Ni", "2b", 0, 0.5, 0.2906], ["Ni", "8e", 0.2488, 0.2497, 0.7671], ["Zn", "2a", 0, 0, 0.3509], ["Zn", "2a", 0, 0, 0.6646], ["Zn", "2b", 0, 0.5, 0.7427], ["Zn", "4d", 0, 0.2846, 0.5137], ["Zn", "4d", 0, 0.3474, 0.0254]], "relaxed_in": "r²SCAN", "starting_structure": "a calculated one from the Alexandria database"}, "values": {"filled_shells": {"Y 4d": {"electrons_per_atom": 2.6, "centre_eV": -2.79, "lower_mark_eV": -6.6, "upper_mark_eV": -0.4}, "Ni 3d": {"electrons_per_atom": 9.0, "centre_eV": -1.84, "lower_mark_eV": -3.3, "upper_mark_eV": -0.8}, "Zn 3d": {"electrons_per_atom": 10.0, "centre_eV": -7.5, "lower_mark_eV": -8.0, "upper_mark_eV": -7.0}}, "states_at_the_fermi_level_per_eV_per_atom": 0.45, "mean_states_per_eV_per_atom_in_ranges_from_the_fermi_level": {"−1.5 to 0 eV": 1.04, "−0.3 to 0 eV": 0.44, "0 to 0.3 eV": 0.49, "0 to 1.5 eV": 0.43}, "shares_at_the_fermi_level_percent": {"Ni 3d": 42, "Y 4d": 13, "Zn 3d": 1, "the rest": 43}, "states_at_the_fermi_level_per_eV_per_atom_of_its_element": {"Y 4d": 0.77, "Ni 3d": 0.49, "Zn 3d": 0.011}}, "ground_state": {"method": "r²SCAN", "program": "our DFT code", "energy_above_hull_meV_per_atom": 24, "magnetic_order": "none"}, "notes_on_the_results": {"notes": ["Within 1.5 eV of the Fermi level the density of states, per eV and atom and averaged over about 0.1 eV, is highest (1.77) at −0.95 eV. Within 1.5 eV of the Fermi level it is lowest (0.27) at +1.45 eV.", "The rest of the states lies in shells that aren't named, such as most elements' outer s, or in no orbital, as between the atoms. At the Fermi level it is so large that the named shells are a poor description. Most metals' empty p shells aren't projected on, so their neighbours' counts and shares take in part of that weight."]}, "run_times": {"this_property": ["Our DFT code, r²SCAN single point with density of states (13 atoms, 8×8×8 k-mesh, 15×15×15 k-mesh for the density of states): 2.1 min on 16 vCPUs (AMD EPYC)."]}}